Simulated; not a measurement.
{"formula": "ScZr2NiIr2Al3", "space_group": "Amm2", "property": "optical response and colour of a metal", "method": {"name": "r²SCAN", "program": "dft", "known_error": "In our tests on 21 metals, its reflectance near 633 nm missed the measured one by 4 percentage points in the median, but by 19 to 28 in copper, TiN and AuAl₂, and in an earlier test by 38 in VN."}, "notes": ["The spectrum is that of independent particles, without local fields or spin–orbit coupling. The free electrons' damping isn't calculated, but taken as 0.1 eV. The transitions between bands are smeared by 0.1 eV, and their lifetimes, which would smooth peaks and dips, are left out.", "A reflectance is a flat surface's at normal incidence, and the colour is that of its mirror reflection in daylight. They and ε are means over polarisations. The film is free-standing and has that mean ε, and the sunlight is AM1.5G. The sphere is far smaller than the wavelength, and a value for a range is a mean over photon energy. The dip is the lowest clear local minimum from 390 to 750 nm, and its place is only rough.", "The lowest plasmon is taken as the first energy at which ε₁ rises through zero with an ε₂ under 2, or under 5 if that zero is sharp. The strongest peak of energy loss can lie far higher. Over 8 eV ε₁ often grazes zero, so the plasmon can be many eV wide, and another zero could have counted. Its energy hasn't been tested against measurement."], "values": {"unscreened_plasma_energy_of_free_electrons_eV": 3.99, "least_unscreened_plasma_energy_over_polarisations_eV": 2.41, "polarisation_of_plasmon_and_onset": "along a", "lowest_plasmon_eV": 16.46, "interband_onset_eV": null, "reflectance_percent": {"450 nm": 52, "550 nm": 57, "633 nm": 52, "650 nm": 53}, "permittivity_at_633_nm": {"ε1": 4.2, "ε2": 22}, "dip_in_reflectance": {"wavelength_nm": 620, "reflectance_percent": 52}, "interband_ε2": {"0.5 eV": 66, "0.75 eV": 34, "1 eV": 24, "1.25 eV": 29, "1.5 eV": 29, "2 eV": 22, "3 eV": 16, "5 eV": 9.5}, "colour_CIELAB": {"L*": 79, "a*": -5, "b*": 3, "C*": 6}, "sunlight_absorbed_by_an_opaque_piece_percent": 42, "daylight_through_a_10_nm_film_percent": 18, "width_of_hyperbolic_range_eV": 0.0, "absorption_of_a_small_sphere_in_water_um2_per_um3": {"400 to 700 nm": 13, "700 to 1350 nm": 4.9}, "mean_interband_ε2_from_800_to_2500_nm": 33}, "structure": {"cell": {"a": 3.495, "b": 12.204, "c": 7.058}, "sites": [["Sc", "2a", 0, 0, 0], ["Zr", "4d", 0, 0.2038, 0.3898], ["Ni", "2a", 0, 0, 0.5876], ["Ir", "4e", 0.5, 0.1686, 0.0945], ["Al", "2b", 0.5, 0, 0.3436], ["Al", "4e", 0.5, 0.1208, 0.7174]], "relaxed_in": "r²SCAN", "starting_structure": "a calculated one from the Open Quantum Materials Database"}, "ground_state": {"method": "r²SCAN", "program": "dft", "energy_above_hull_meV_per_atom": 39, "magnetic_order": "none"}, "notes_on_the_results": {"notes": ["The free electrons' plasma energy is 3.99 eV (5.9 along a, 2.7 along b and 2.4 along c). The plasmon is given for light polarised along a, where the crystal conducts best. That polarisation's ε₁ first rises through zero at 1.84 eV, but with an ε₂ of 19 that is too damped to count as a plasmon. The lowest zero that is sharp, or has little loss, is the plasmon at 16.46 eV.", "For light polarised along a, the ε₂ of the transitions between bands is already over 1 at 0.3 eV, the lowest energy that is looked at, so no onset is given. A clear window, in which it stays under 1 just above the plasmon, is looked for only where the plasmon lies under 5 eV.", "At 633 nm, depending on the polarisation, it reflects 50% along a, 53% along b and 54% along c, a contrast of 4 points.", "The absorption of a small sphere of it in water has no strong, clear peak between 0.5 and 5 eV, but rises to 57 μm² per μm³ by 5 eV. The sphere's plasmon needs ε₁ near −3.5 and a small ε₂.", "From 0.70 eV to 1.84 eV, ε₁ is negative for one polarisation and positive for another, and that is the widest of several such stretches. But to count as hyperbolic it has to be larger in size than ε₂ in both, and no such range is 0.05 eV wide. Within that stretch it comes nearest at 1.00 eV, where ε is −20 + 17i along a, 18 + 29i along b and 6.3 + 31i along c."]}, "run_times": {"this_property": ["r²SCAN single point with independent-particle optics (9 atoms, 396 k-points, 99-point k-mesh for the optics, 126 bands, k·p interpolation between the k-points): 94 s on 4 vCPUs (AMD EPYC)."]}}